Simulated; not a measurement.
{"formula": "KInS2", "space_group": "C2/c", "property": "relaxed structure and ground state", "method": {"name": "PBEsol", "program": "VASP 6.6.1", "in_general": "The crystal is relaxed with density functional theory in VASP, a plane-wave PAW code, using PBEsol, a GGA functional, with spin. DFT starts from a learned potential's guess (PET-MAD or PET-OMat) where that lies near the starting structure, and from the starting structure too where the guess goes far. A few collinear magnetic orders are tried wherever a moment survives, and the relaxation keeps the starting symmetry unless such an order lowers it. All this is at 0 K, for perfectly ordered crystals, without zero-point energy, spin–orbit coupling, a Hubbard U or long-range dispersion forces. VASP gives the energies, forces and stresses, and our own optimiser moves the atoms and the cell, with the stress corrected for the finite cutoff."}, "values": {"volume_Å3_per_atom": 27.74, "density_g_per_cm3": 3.26, "formation_energy_eV_per_atom": -0.956, "band_gap_eV": 2.12, "least_direct_gap_eV": 2.12, "magnetic_order": "none"}, "structure": {"cell": {"a": 10.986, "b": 10.985, "c": 14.968, "beta": 100.62}, "sites": [["K", "8f", 0.0343, 0.188, 0.384], ["K", "8f", 0.2172, 0.4382, 0.119], ["In", "8f", 0.1005, 0.1879, 0.6551], ["In", "8f", 0.1482, 0.4365, 0.845], ["S", "4e", 0, 0.4266, 0.25], ["S", "4e", 0, 0.9493, 0.25], ["S", "8f", 0.0492, 0.3126, 0.9477], ["S", "8f", 0.2013, 0.0629, 0.5535], ["S", "8f", 0.2386, 0.1881, 0.2497]], "relaxed_in": "PBEsol", "starting_structure": "a measured one from the Crystallography Open Database", "before_relaxation": {"space_group": "C2/c", "cell": {"a": 11.003, "b": 10.995, "c": 15.021, "beta": 100.6}, "sites": [["K", "8f", 0.0342, 0.1874, 0.384], ["K", "8f", 0.2168, 0.4382, 0.1165], ["In", "8f", 0.1004, 0.1885, 0.6552], ["In", "8f", 0.1478, 0.4361, 0.8448], ["S", "4e", 0, 0.4284, 0.25], ["S", "4e", 0, 0.9487, 0.25], ["S", "8f", 0.0485, 0.3129, 0.9464], ["S", "8f", 0.2017, 0.0643, 0.5557], ["S", "8f", 0.2403, 0.1879, 0.2494]]}}, "measured": ["Measured at an unlisted temperature: a = 11.003 Å, b = 10.995 Å, c = 15.021 Å and β = 100.60° (Eisenmann and Hofmann, Zeitschrift für Kristallographie 195, 318, 1991; COD 8104474). The relaxed volume is 0.6% smaller. In the measured cell, the relaxed fractional coordinates put every atom within 0.04 Å of its measured place."], "notes_on_the_results": {"notes": ["Relaxed KInS₂: space group C2/c, 32 atoms in the primitive cell, 27.74 Å³ per atom, 3.26 g/cm³", "Neighbours: K1 has 8 S (6 at 3.15 to 3.28 and 2 at 3.97 to 4.01 Å), 3 K (1 at 3.88, 1 at 3.89 and 1 at 3.94 Å) and 1 In at 3.99 Å. K2 has 6 S (1 at 3.18, 1 at 3.19 and 4 at 3.36 Å) [distorted KS₆ trigonal prism; 2 more S at 4.00 to 4.02 Å]. In1 and In2 have 4 S at 2.45 to 2.47 Å [InS₄ tetrahedron, angles 105 to 113°]. S1, S2 and S5 have 2 In at 2.47 Å (105° apart) and 4 K at 3.28 to 3.36 Å. S3 has 2 In at 2.45 Å (104° apart) and 2 K at 3.15 and 3.18 Å. S4 has 2 In at 2.46 Å (105° apart) and 4 K (2 at 3.16 to 3.19 and 2 at 3.97 to 4.01 Å). The shortest K–In distance is 3.86 Å and In–In 3.86 Å.", "Formation energy: −0.956 eV per atom, from bcc K (space group Im-3m), tetragonal In (space group I4/mmm) and orthorhombic S₈ (space group Fddd).", "Magnetism: no moments survive from a start with parallel spins.", "Band gap (PBEsol): 2.12 eV, direct, at Γ. The valence bands are as high at a point near k = (0.13, 0.13, −0.04), to within 0.01 eV. Here k is in the reciprocal axes of the conventional cell."]}, "run_times": {"this_calculation": ["The learned potential PET-MAD, first guess at the structure, which DFT may not use (32 atoms): 13 s on 4 vCPUs (AMD EPYC).", "VASP, PBEsol single point, 2 runs (32 atoms): 2.3 min (9 k-points, spin-polarised, light settings) and 6.8 min (24 k-points) on 32 vCPUs (AMD EPYC).", "The learned potential PET-OMat, finite-difference Hessian to precondition DFT's relaxation (32 atoms): 12 s on 4 vCPUs (Intel Xeon).", "VASP, PBEsol relaxation (32 atoms, 9 k-points, 3 steps): 4.9 min on 32 vCPUs (Intel Xeon).", "VASP, PBEsol single point with band energies (32 atoms, 16 k-points, bands at 78 k-points): 26 min on 32 vCPUs (AMD EPYC).", "Together these used 21 vCPU-hours."]}}